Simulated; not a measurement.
{"formula": "La7RhBr12", "space_group": "R-3", "property": "magnetic ground state among collinear orders", "method": {"name": "r²SCAN+rVV10", "program": "dft", "known_error": "On oxides and halides that come out as metals without a U in our tests, it told rightly whether a magnet has a net moment or is an antiferromagnet in 25 of 44, and gave moments to 32 of 38 that have no magnetic order. Its competing phases and elements may have used any of our builds. Put on one zero, their energies agreed within 0.13 meV per atom in nine of ten, but about one magnetic run in fifty ended in another state."}, "notes": ["The moments are spins alone, and a site's is that within a sphere whose radius is about 0.4 of its atom's shortest bond.", "A label such as La2 counts that element's sites, in the structure's order.", "Without a U, r²SCAN+rVV10 can turn an insulating oxide or halide with moments into a metal.", "r²SCAN+rVV10 can give a metal moments that are too large, or that the real one lacks, and can choose the wrong order."], "caution": "Some of these results are doubtful; see the notes after them.", "structure": {"cell": {"a": 15.363, "c": 10.122}, "sites": [["La", "3a", 0, 0, 0], ["La", "18f", 0.0427, 0.1655, 0.333], ["Rh", "3b", 0, 0, 0.5], ["Br", "18f", 0.0276, 0.5898, 0.1608], ["Br", "18f", 0.0497, 0.1913, 0.8506]], "relaxed_in": "r²SCAN+rVV10", "starting_structure": "a calculated one from the Alexandria database"}, "values": {"magnetic_order": "ferromagnetic", "kind_of_order_is_decided_in_this_method": true, "net_moment_μB_per_formula_unit": 1.16, "magnetisation_T": 0.02, "site_moments_μB": {"La2": 0.06, "Rh": -0.05}, "spin_polarisation_at_fermi_level_percent": -43, "list_of_orders": [{"order": "parallel spins", "energy_meV_per_magnetic_atom": -7.1}, {"order": "no moments", "energy_meV_per_magnetic_atom": 0}]}, "ground_state": {"method": "r²SCAN+rVV10", "program": "dft", "energy_above_hull_meV_per_atom": 50}, "notes_on_the_results": {"notes": ["By their coarse meshes of k-points, the list's energies can be several meV off.", "The polarisation is averaged over about 0.1 eV, and is negative since it favours the minority spin.", "The pairs that Br bridges at over 140° are La–Br–La at 6.14 Å (176°), all parallel.", "This is the lowest state found from eight collinear starts. The list's distances and energies, per magnetic atom, are from rougher runs with fewer k-points, on the structure relaxed from parallel spins. With the two compared states relaxed and with the full k-points, the best other state lies 7.4 meV per magnetic atom higher. The atoms that count as magnetic here are 6/7 of the La and all of the Rh."]}}